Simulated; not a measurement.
{"material": "amorphous SiO₂/largely crystalline HfO₂ with an oxide layer of 50% Mg and 50% V, at 3.6×10¹⁴ cations/cm²", "family": "thinner and thicker dipole layers between amorphous silica and largely crystalline hafnia", "design": {"dopant": "V", "codopant": "Mg", "share": 50, "cations": 4}, "added_cations_1e14_per_cm2": {"Mg": 1.81, "V": 1.81}, "method": "Learned potentials made this structure. NEP89 quenched the two films, and PET-MAD relaxed them, and then, with every mass set to 25 u, melted the middle of the stack at 5000 K, held it at 3200 K for 4.5 ps, cooled it to 1400 K in 9 ps and then to 100 K, and relaxed it. r²SCAN at 500 eV (PAW, Γ point, dipole correction) then relaxed it for up to 12 steps, towards 0.12 eV/Å. Atoms tagged 0 stayed where the potentials put them, and those tagged 2 moved as one body. The undoped stacks' and crystalline oxides' values were calculated beforehand in the DFT code, with the same PAW files. A threshold shift is the vacuum step of a blank, which is the same stack with a layer of HfO₂, less this stack's. The blank's layer has as many cations as this one. What HSE06 adds to the blank is taken from a blank with eight. No cell was tested for whether bonds still join the silica to the hafnia.", "check_against_measurements": "At this dose the method failed its check. With La, Al and Y, mean shifts from the blank were 0.165 V off, where predicting no shift gives 0.166, though the three came out in the measured order. From the stack with no layer, which wasn't the check's zero, they were 0.05 V off. The measured values were interpolated or scaled from other doses, and the other elements and quantities are unchecked at this one. Measured with Mg alone, in other stacks: −0.2 V (Ritzenthaler et al., ICICDT 2015) and −0.5 V (Sato et al., VLSI Symposium 2008), both at unknown doses. No measured shift was compared for V.", "limits": "There is no silicon channel, gate metal or fixed charge, and the layer was put at the interface by hand. The potentials have no explicit long-range electrostatics. PET-MAD's energies favour large dipoles more than r²SCAN's do, so it probably exaggerates differences between layers. The slab's free faces can set its gap. The melt's height is fixed by an assumed volume for each oxide, which the added thickness mostly repeats.", "note": "This is one small glass. Its step scatters from glass to glass by 0.6 to 1.2 V, depending on the layer, so only the mean of many is a prediction. A state's shares are as the DFT code divides it among the atoms, and another division would give other shares.", "zero_of_the_shifts": "The blank only adds HfO₂ to HfO₂, which should shift nothing, yet its vacuum step lies 0.21 ± 0.05 V from that of the stack with no layer, for an unknown cause. So the zero of these shifts is unsure by about that much, and those from the blank were mostly more negative than the measured ones. This layer's mean shift is negative from the blank and positive from the stack with no layer, so the calculation doesn't show which way it moves a threshold.", "threshold_shift_of_all_cells_V": {"mean": -0.188, "standard_error": 0.069, "cells": 125, "mean_from_the_stack_with_no_layer": 0.022}, "r2SCAN": {"vacuum_step_hafnia_less_silica_eV": -1.355, "slab_gap_eV": 2.245, "highest_filled_state_shares": {"O": 0.95, "Si": 0.03, "Hf": 0.01, "Mg": 0.02, "V": 0.0}, "lowest_empty_state_shares": {"O": 0.27, "Si": 0.0, "Hf": 0.03, "Mg": 0.0, "V": 0.7}, "threshold_shift_V": -0.313, "largest_force_left_eV_per_angstrom": 0.068, "dopants": {"Mg": {"effective_coordination_number": 3.78, "oxygen_bond_angstrom": 1.971, "share_of_its_oxygens_on_Si": 0.25, "share_of_its_oxygens_on_Hf": 0.75}, "V": {"effective_coordination_number": 3.61, "oxygen_bond_angstrom": 1.7, "share_of_its_oxygens_on_Si": 0.25, "share_of_its_oxygens_on_Hf": 0.62}}, "Si_O_Si_bridges": 44, "oxygens_on_one_Si": 8, "O_O_bonds": 0}, "structure_from_the_learned_potentials": {"cell_angstrom": [10.5, 10.5, 28.0], "elements": "O O O Si O O Si O O Si Si Si O O Si Si O Si O Si O Si Si Si O O Si O Si O O O Si Si O O Si O O Si O O Si O O O O O O O O O O Si O Si Si O O Si O O O O O O O O Si O O O O O O O Hf Hf Hf Hf Hf Hf O Hf O Hf O O O O Hf O Hf O O O Hf O O Hf O O O O O O Hf Hf O O O O Hf Hf O O O O O O O O O O Hf O O O O O Hf Hf Hf Hf O Hf O Hf O O O O O Hf O O Mg O Mg O O O O V V", "tags": "10010000100000111011110111110010001010000100001011110011000110000111010121122221211111121222112222112211111121212121211121222121221122221212122111111111111", "positions_angstrom": [[2.897, 0.044, 14.988], [1.394, 6.51, 7.531], [8.62, 4.161, 5.274], [0.566, 6.717, 11.163], [8.257, 10.079, 8.813], [5.277, 7.773, 5.745], [3.845, 8.242, 6.313], [9.301, 0.424, 6.712], [5.358, 8.147, 10.355], [4.896, 7.31, 9.024], [1.675, 0.043, 8.899], [8.517, 4.153, 8.401], [9.757, 8.275, 7.445], [2.667, 0.768, 7.862], [8.332, 10.24, 10.444], [7.035, 2.563, 11.166], [5.682, 2.413, 12.068], [6.628, 7.547, 6.599], [4.19, 6.034, 9.792], [7.882, 0.671, 15.726], [4.14, 1.831, 9.979], [6.469, 7.922, 11.547], [4.367, 3.67, 6.316], [4.81, 6.953, 13.847], [9.873, 10.01, 10.822], [9.818, 5.845, 11.791], [8.353, 5.325, 11.261], [0.905, 8.173, 11.831], [2.022, 5.938, 6.148], [6.277, 7.185, 8.166], [7.52, 9.121, 11.278], [3.202, 4.806, 6.182], [3.911, 0.792, 6.851], [8.727, 9.536, 7.363], [6.485, 2.83, 9.642], [3.847, 7.892, 7.917], [0.815, 9.745, 11.462], [3.892, 2.138, 5.893], [4.679, 3.568, 7.906], [0.535, 7.675, 8.251], [0.061, 2.708, 6.442], [7.898, 3.821, 11.812], [7.195, 4.681, 5.944], [7.486, 8.92, 6.531], [1.434, 8.998, 8.495], [0.747, 5.16, 5.431], [0.324, 0.696, 15.342], [3.81, 9.864, 6.071], [0.071, 7.053, 9.659], [7.894, 1.194, 11.044], [5.831, 7.98, 13.039], [8.468, 10.135, 16.904], [7.202, 4.192, 7.482], [10.064, 4.243, 6.093], [7.242, 6.476, 11.481], [3.543, 5.536, 11.228], [5.148, 2.332, 8.834], [7.341, 6.294, 5.883], [0.371, 0.977, 8.698], [4.143, 2.439, 11.473], [1.948, 10.389, 10.496], [2.702, 7.331, 5.559], [9.688, 4.899, 7.544], [8.979, 2.593, 8.518], [5.714, 4.137, 5.466], [1.961, 5.915, 11.233], [3.607, 3.938, 11.283], [8.412, 5.05, 9.691], [9.943, 1.676, 7.566], [4.327, 5.95, 12.594], [5.21, 1.019, 7.847], [3.536, 7.609, 14.48], [9.953, 0.871, 22.726], [1.165, 9.173, 16.982], [9.76, 1.908, 18.627], [1.204, 3.264, 20.711], [2.956, 4.682, 21.192], [1.203, 2.019, 22.298], [8.209, 7.264, 22.302], [9.735, 5.816, 17.195], [6.455, 4.683, 21.191], [8.178, 3.185, 18.598], [0.774, 3.023, 13.929], [8.106, 8.517, 18.382], [0.823, 0.078, 12.869], [5.013, 3.049, 18.602], [5.112, 4.206, 16.964], [8.215, 8.513, 20.719], [0.415, 3.874, 16.836], [1.205, 5.792, 20.911], [9.956, 9.928, 21.204], [1.207, 8.513, 20.718], [0.972, 3.077, 18.595], [4.153, 6.698, 17.685], [9.959, 8.56, 22.681], [2.955, 8.562, 22.674], [8.205, 2.017, 22.296], [2.953, 3.314, 22.667], [10.336, 8.618, 14.634], [6.432, 5.833, 17.114], [9.954, 3.313, 22.672], [4.704, 0.543, 20.908], [10.064, 9.698, 19.039], [8.082, 4.556, 17.068], [6.469, 9.701, 19.064], [6.404, 7.286, 18.522], [4.812, 8.633, 18.555], [2.188, 1.615, 14.012], [4.706, 5.796, 20.903], [6.669, 2.001, 18.509], [6.452, 3.313, 22.662], [3.157, 1.575, 12.347], [2.953, 9.93, 21.201], [9.926, 3.567, 15.174], [2.96, 6.119, 22.72], [6.51, 4.587, 19.081], [8.207, 0.54, 20.912], [9.927, 4.536, 19.059], [1.584, 1.466, 17.725], [2.885, 4.245, 18.806], [2.954, 0.873, 22.723], [9.759, 7.275, 18.671], [1.202, 0.541, 20.914], [4.702, 3.27, 20.708], [6.454, 9.931, 21.2], [8.632, 2.109, 15.974], [6.456, 6.12, 22.719], [9.785, 5.485, 15.21], [8.21, 3.264, 20.71], [8.207, 5.793, 20.908], [0.017, 0.36, 17.395], [4.416, 0.784, 16.096], [4.703, 2.019, 22.292], [4.708, 7.266, 22.298], [9.955, 6.118, 22.724], [9.956, 4.679, 21.196], [6.314, 0.807, 15.612], [1.206, 7.265, 22.303], [3.744, 2.471, 14.952], [6.457, 8.562, 22.672], [2.916, 9.179, 19.131], [4.706, 8.518, 20.716], [6.452, 0.873, 22.721], [1.098, 8.229, 18.691], [1.423, 6.396, 17.71], [8.115, 7.106, 16.811], [2.735, 8.776, 15.699], [2.811, 5.056, 15.91], [4.457, 4.268, 15.121], [4.111, 1.528, 17.846], [5.581, 5.981, 14.997], [4.43, 9.346, 16.767], [8.44, 0.091, 14.265], [2.929, 5.532, 17.454], [10.133, 10.124, 14.193]]}, "structure_after_r2SCAN": {"cell_angstrom": [10.5, 10.5, 28.0], "elements": "O O O Si O O Si O O Si Si Si O O Si Si O Si O Si O Si Si Si O O Si O Si O O O Si Si O O Si O O Si O O Si O O O O O O O O O O Si O Si Si O O Si O O O O O O O O Si O O O O O O O Hf Hf Hf Hf Hf Hf O Hf O Hf O O O O Hf O Hf O O O Hf O O Hf O O O O O O Hf Hf O O O O Hf Hf O O O O O O O O O O Hf O O O O O Hf Hf Hf Hf O Hf O Hf O O O O O Hf O O Mg O Mg O O O O V V", "tags": "10010000100000111011110111110010001010000100001011110011000110000111010121122221211111121222112222112211111121212121211121222121221122221212122111111111111", "positions_angstrom": [[2.654, 0.44, 14.972], [1.394, 6.51, 7.531], [8.62, 4.161, 5.274], [0.505, 6.758, 11.176], [8.257, 10.079, 8.813], [5.277, 7.773, 5.745], [3.845, 8.242, 6.313], [9.301, 0.424, 6.712], [5.355, 8.203, 10.313], [4.896, 7.31, 9.024], [1.675, 0.043, 8.899], [8.517, 4.153, 8.401], [9.757, 8.275, 7.445], [2.667, 0.768, 7.862], [8.334, 10.251, 10.431], [7.008, 2.55, 11.174], [5.652, 2.354, 12.054], [6.628, 7.547, 6.599], [4.152, 6.088, 9.827], [7.642, 1.042, 15.601], [4.082, 1.942, 9.967], [6.44, 7.976, 11.52], [4.367, 3.67, 6.316], [4.632, 7.3, 13.808], [9.873, 10.003, 10.778], [9.729, 5.906, 11.783], [8.276, 5.355, 11.251], [0.868, 8.207, 11.862], [2.022, 5.938, 6.148], [6.277, 7.185, 8.166], [7.543, 9.121, 11.262], [3.202, 4.806, 6.182], [3.911, 0.792, 6.851], [8.727, 9.536, 7.363], [6.487, 2.808, 9.639], [3.847, 7.892, 7.917], [0.793, 9.784, 11.474], [3.892, 2.138, 5.893], [4.679, 3.568, 7.906], [0.535, 7.675, 8.251], [0.061, 2.708, 6.442], [7.83, 3.848, 11.815], [7.195, 4.681, 5.944], [7.486, 8.92, 6.531], [1.434, 8.998, 8.495], [0.747, 5.16, 5.431], [0.087, 1.008, 15.206], [3.81, 9.864, 6.071], [0.048, 7.077, 9.659], [7.904, 1.203, 11.043], [5.766, 8.158, 12.976], [8.156, 10.512, 16.807], [7.202, 4.192, 7.482], [10.064, 4.243, 6.093], [7.139, 6.484, 11.485], [3.476, 5.636, 11.263], [5.148, 2.332, 8.834], [7.341, 6.294, 5.883], [0.371, 0.977, 8.698], [4.113, 2.507, 11.482], [1.945, 10.385, 10.499], [2.702, 7.331, 5.559], [9.688, 4.899, 7.544], [8.979, 2.593, 8.518], [5.714, 4.137, 5.466], [1.872, 5.901, 11.219], [3.729, 4.063, 11.406], [8.363, 5.057, 9.685], [9.943, 1.676, 7.566], [4.116, 6.209, 12.645], [5.21, 1.019, 7.847], [3.409, 8.099, 14.37], [9.625, 1.328, 22.653], [0.886, 9.639, 16.919], [9.444, 2.355, 18.557], [0.875, 3.721, 20.638], [2.628, 5.138, 21.119], [0.875, 2.475, 22.225], [7.881, 7.72, 22.228], [9.406, 6.247, 17.073], [6.127, 5.139, 21.118], [7.862, 3.624, 18.54], [0.568, 3.379, 13.861], [7.783, 8.944, 18.292], [0.702, 0.223, 12.814], [4.68, 3.488, 18.53], [4.737, 4.649, 16.91], [7.887, 8.969, 20.646], [0.117, 4.346, 16.765], [0.877, 6.248, 20.838], [9.628, 10.384, 21.131], [0.879, 8.97, 20.645], [0.646, 3.528, 18.518], [3.798, 7.167, 17.601], [9.631, 9.016, 22.608], [2.627, 9.018, 22.601], [7.876, 2.473, 22.223], [2.625, 3.771, 22.594], [10.073, 8.925, 14.627], [6.116, 6.244, 17.064], [9.626, 3.769, 22.599], [4.376, 1.0, 20.835], [9.76, 10.159, 18.952], [7.763, 4.958, 16.985], [6.155, 10.142, 18.994], [6.082, 7.723, 18.45], [4.498, 9.076, 18.498], [1.96, 1.934, 13.91], [4.378, 6.252, 20.83], [6.341, 2.462, 18.404], [6.124, 3.77, 22.589], [3.017, 1.727, 12.303], [2.625, 10.386, 21.128], [9.704, 3.952, 15.074], [2.632, 6.576, 22.647], [6.184, 5.032, 19.007], [7.879, 0.996, 20.839], [9.595, 4.988, 18.982], [1.246, 1.946, 17.598], [2.545, 4.71, 18.726], [2.626, 1.33, 22.65], [9.438, 7.723, 18.554], [0.874, 0.998, 20.84], [4.374, 3.726, 20.635], [6.126, 10.387, 21.127], [8.481, 2.432, 15.891], [6.128, 6.576, 22.646], [9.449, 5.858, 15.086], [7.882, 3.721, 20.637], [7.879, 6.249, 20.835], [-0.304, 0.818, 17.288], [4.183, 1.222, 16.017], [4.375, 2.476, 22.219], [4.38, 7.722, 22.225], [9.627, 6.574, 22.651], [9.628, 5.136, 21.123], [6.085, 1.289, 15.49], [0.878, 7.721, 22.23], [3.483, 2.863, 14.831], [6.129, 9.018, 22.599], [2.599, 9.641, 19.058], [4.378, 8.974, 20.643], [6.124, 1.329, 22.648], [0.774, 8.691, 18.609], [1.114, 6.861, 17.606], [7.778, 7.52, 16.727], [2.539, 9.169, 15.657], [2.495, 5.51, 15.801], [4.13, 4.678, 15.042], [3.786, 1.984, 17.743], [5.329, 6.352, 15.0], [4.212, 9.795, 16.703], [8.213, 0.418, 14.17], [2.604, 5.972, 17.354], [9.908, 10.404, 14.094]]}, "run_times": ["melt and quench of 2 cells with the learned potential PET-MAD, 64 runs (155 atoms): 1,816 to 5,618 s each on 4 vCPUs (AMD EPYC, Intel Xeon).", "r²SCAN relaxation, 128 runs (155 atoms): 90 to 798 s each on 16 vCPUs (AMD EPYC, Intel Xeon).", "HSE06 single point, 4 runs (155 atoms): 434 to 780 s each on 16 vCPUs (AMD EPYC)."]}